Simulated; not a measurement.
{"material": "amorphous B₂₇N₂₇H₂₄Si₂₂ at 2.616 g/cm³", "nominal_atomic_percent": {"B": 27.0, "H": 24.0, "N": 27.0, "Si": 22.0}, "how_its_cells_were_made": "Learned potentials (NEPs) cooled 6 melts of about 120 atoms (starting temperature 3400 to 3700 K) at 7.5 to 32 K/ps, at the stated density. Of several coolings of each, the amorphous one of lowest energy was annealed by the learned potential PET-MAD. The amorphous ones were 4 from NEP89 and 1 from the NEP fitted to PBEsol. VASP, in r²SCAN+rVV10 without spin, then relaxed each glass's atoms at 0 K. Springs hindered gas molecules from forming while it was hot, and where there is Si they also hinder any O from bonding to C or H. The density is an input. So fast a quench leaves far more dangling bonds than a real film has, and the composition may really crystallise or unmix.", "remarks": ["Some of these results are doubtful; see the notes after them."], "cell": "Number 2 of 5. One cell's values scatter about the glass's.", "atoms_in_the_cell": {"B": 32, "H": 28, "N": 32, "Si": 26}, "structure": {"method": "A learned potential's quench, last relaxed in r²SCAN+rVV10 by our DFT code.", "cubic_cell_side_angstrom": 9.951, "positions_angstrom": {"B": [[7.93, 7.92, 4.2], [9.03, 1.69, 9.66], [2.02, 5.79, 8.64], [1.95, 9.9, 6.15], [4.86, 4.81, 1.38], [2.75, 0.87, 4.98], [9.73, 3.36, 5.56], [3.22, 5.36, 1.59], [7.62, 8.39, 0.76], [5.85, 5.71, 2.55], [2.69, 4.96, 3.14], [5.39, 3.39, 6.58], [3.57, 5.76, 4.38], [5.39, 4.06, 2.88], [4.02, 4.09, 4.0], [8.74, 1.73, 7.21], [8.77, 5.73, 6.67], [5.7, 9.71, 5.78], [6.52, 3.78, 9.5], [3.33, 0.41, 3.45], [5.29, 5.29, 4.17], [7.24, 9.57, 6.42], [4.75, 6.73, 3.43], [1.12, 2.46, 2.41], [3.76, 3.9, 2.32], [4.53, 6.53, 1.72], [8.17, 1.06, 0.99], [3.56, 7.61, 9.01], [5.93, 7.83, 8.97], [7.22, 5.95, 0.09], [1.46, 7.54, 0.33], [3.17, 6.57, 2.81]], "H": [[3.41, 2.86, 1.79], [1.35, 2.96, 1.36], [6.66, 8.01, 1.68], [6.72, 2.61, 9.42], [4.96, 2.29, 6.46], [6.59, 4.22, 8.36], [1.49, 8.14, 4.36], [4.93, 1.03, 8.03], [0.92, 1.51, 7.9], [3.84, 3.2, 4.75], [7.56, 6.28, 6.41], [2.41, 7.46, 2.74], [1.99, 2.52, 3.22], [5.34, 7.78, 3.68], [5.48, 0.78, 5.2], [7.07, 1.09, 0.47], [2.35, 8.98, 7.97], [5.13, 7.01, 6.1], [4.72, 7.47, 1.03], [2.43, 5.22, 0.74], [6.97, 6.06, 2.48], [1.73, 1.54, 4.92], [8.71, 4.75, 6.0], [3.6, 1.28, 5.7], [3.41, 6.36, 6.42], [2.57, 2.89, 6.19], [8.0, 4.99, 4.19], [7.2, 6.97, 4.44]], "N": [[0.03, 6.55, 6.16], [8.69, 1.04, 8.43], [9.53, 2.9, 6.95], [8.26, 8.61, 5.57], [7.41, 4.6, 0.42], [8.88, 5.38, 8.12], [9.58, 4.92, 2.17], [6.68, 3.65, 6.04], [9.55, 3.08, 9.7], [8.88, 2.84, 4.56], [3.41, 6.2, 8.69], [7.98, 1.07, 6.1], [8.27, 6.93, 0.57], [9.23, 0.4, 3.64], [2.7, 9.79, 7.43], [1.57, 4.69, 7.7], [8.07, 2.34, 2.02], [0.79, 4.22, 5.02], [9.16, 8.2, 8.21], [9.14, 7.64, 3.35], [5.01, 4.12, 0.02], [1.03, 6.46, 9.39], [6.15, 6.41, 9.15], [4.55, 4.35, 7.24], [3.01, 2.61, 8.75], [2.59, 8.28, 9.82], [4.7, 8.31, 8.42], [0.61, 7.74, 1.42], [8.31, 9.52, 1.54], [2.85, 6.06, 5.64], [0.54, 9.56, 6.19], [6.89, 8.79, 9.51]], "Si": [[4.15, 2.55, 0.09], [6.99, 9.13, 2.82], [2.78, 8.83, 4.44], [8.71, 3.81, 1.13], [4.91, 5.27, 8.63], [9.62, 8.12, 6.57], [1.76, 0.52, 2.28], [9.34, 6.76, 9.04], [9.4, 6.62, 2.02], [9.84, 3.96, 8.25], [0.91, 4.25, 3.26], [6.44, 2.38, 2.95], [9.17, 0.11, 5.24], [4.78, 8.17, 5.25], [2.11, 1.15, 8.62], [9.87, 9.06, 2.46], [6.96, 5.18, 5.21], [2.98, 3.61, 7.38], [4.55, 9.71, 7.4], [5.11, 0.55, 2.62], [2.85, 9.94, 0.41], [7.9, 9.43, 8.29], [1.33, 5.48, 6.0], [9.37, 2.01, 3.17], [5.08, 0.59, 0.35], [7.3, 2.36, 5.07]]}}, "density": {"method": "It's an input.", "g_per_cm3": 2.62}, "pressure": {"method": "The static pressure at that density, in r²SCAN+rVV10 by our DFT code.", "known_error": "It was within 1.5 GPa of VASP's in 19 films. It depends on the quench, and isn't a prediction of a deposited film's stress.", "caution": "Some of these results are doubtful; see the notes after them.", "gpa": 11.7, "notes_on_the_results": {"caution": ["At this density the quenched network is strongly compressed, so the values below aren't those of a film that is free of stress."]}}, "thermal_conductivity": {"method": "Calculated by the harmonic theory of Allen and Feldman, in r²SCAN+rVV10 without spin, by our plane-wave PAW DFT code. That relaxed the cell's atoms again at its volume, to 0.003 eV/Å, and found its force constants by perturbation theory, at 500 eV and the k-point (¼, ¼, ¼). They were interpolated to 4×4×4 wavevectors, with the long-ranged forces of the Born charges. A mode's diffusivity sums its couplings to the others by the heat flux, and we gave that sum's delta function a Gaussian's standard deviation of 2.1 meV, which is four spacings of the lower half of the modes. The modes have Bose–Einstein statistics, and the structure is frozen at every temperature. Anharmonicity, the long free paths of sound waves, any electrons' heat and a film's interfaces are left out.", "known_error": "It failed its check, and can read far too low. For 17 films of silicon nitride, silicon and carbon at room temperature, it gave a median 0.7 of the measured value, and 0.4 to 1.0 for eight in ten. It told them apart no better than one constant does. Hydrogenated silicon came out at a third of the measured value, and a bulk diamond-like carbon at under a tenth. Three carbon films read 0.8 to 1.5 at room temperature, and 0.4 to 0.9 at 100 K.", "cautions": ["Some of these results are doubtful; see the notes after them."], "at_300_k_w_per_m_k": 1.04, "along_x_y_and_z_at_300_k_w_per_m_k": [0.983, 1.06, 1.07], "by_temperature_w_per_m_k": {"100 K": 0.413, "150 K": 0.638, "200 K": 0.809, "250 K": 0.939, "300 K": 1.04, "400 K": 1.17, "500 K": 1.26, "600 K": 1.31}, "notes_on_the_results": {"cautions": ["In this cell, halving or doubling the Gaussian changes the value at 100 K by 20%."]}}, "dielectric_response": {"method": "Perturbation theory in r²SCAN+rVV10 by our DFT code, on a shifted 2×2×2 mesh, with the ions' part from the harmonic modes at Γ. One soft mode can dominate that part in a cell.", "known_error": "These weren't checked against measurements, and defect levels in a quenched cell's gap can inflate them. In 16 cells the electronic constant was a median 7% above that of a method in VASP, and the static one 11%.", "electronic_dielectric_constant": 6.07, "static_dielectric_constant": 9.57, "mean_born_charges_e": {"B": 0.73, "H": -0.3, "N": -2.52, "Si": 2.53}}, "notes_on_the_results": {"remarks": ["1 of the 6 melts ended with crystallites or stacked layers, and is left out."]}, "run_times": ["r²SCAN+rVV10 relaxation, perturbation theory with a field and Allen–Feldman sums in our DFT code (118 atoms): 625 s on 16 vCPUs (AMD EPYC)."]}